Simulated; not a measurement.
{"formula": "TlSn2VBr8", "space_group": "P-1", "property": "band gap", "method": {"name": "HSE06, without phonons or spin–orbit coupling, but for the values that name the coupling", "program": "dft", "known_error": "In our tests on 44 magnetic insulators of 3d metals, HSE06 missed the measured gap, mostly an edge of absorption, by 0.7 eV on average, and was usually too wide."}, "notes": ["The least direct gap is taken within one spin.", "HSE06's band edges were sought on its k-mesh, at points where the ground state's bands lie at or near their edges, and where its own levels pointed to a narrower gap. So a place that symmetry doesn't fix is usually taken from those bands, and is only rough.", "HSE06 can hold up moments and open a false gap in a compound that is really a metal, as many with one d electron or a mixed valence are.", "That is with the moments along c, and is only an estimate, since a magnet's band edges may be other states in the two methods.", "Coordinates of k are in the reciprocal axes of the conventional cell.", "The remaining notes are on the crystal's structure and ground state.", "r²SCAN+U+rVV10 can choose the wrong magnetic order, or give one to a crystal that really has none."], "caution": "The crystal's structure or ground state is in some doubt; see the notes after the results.", "values": {"band_gap_eV": 2.03, "gap_type": "between opposite spins", "valence_top_at": "zone-boundary point k = (0, 0.5, 0.5)", "conduction_bottom_at": "zone-boundary point k = (0, 0, 0.5)", "least_direct_gap_eV": 2.06, "least_direct_gap_at": "near k = (0.08, 0.03, 0.38)", "band_gap_with_spin_orbit_eV": 2.01, "sizes_of_the_largest_moments_within_atomic_spheres_μB": {"V": 1.83}}, "structure": {"cell": {"a": 6.843, "b": 6.844, "c": 8.543, "alpha": 89.9, "beta": 71.5, "gamma": 98.01}, "sites": [["Tl", "1a", 0, 0, 0], ["Sn", "2i", 0.3534, 0.4466, 0.2681], ["V", "1b", 0, 0, 0.5], ["Br", "2i", 0.103, 0.7054, 0.6134], ["Br", "2i", 0.2238, 0.2184, 0.6331], ["Br", "2i", 0.2513, 0.5506, -0.0048], ["Br", "2i", 0.3262, 0.0371, 0.2288]], "relaxed_in": "r²SCAN+U+rVV10 (U = 1 eV on V)", "starting_structure": "a calculated one from the Alexandria database"}, "ground_state": {"method": "r²SCAN+U+rVV10", "program": "dft", "energy_above_hull_meV_per_atom": 54, "band_gap_eV": 1.09, "band_gap_with_spin_orbit_eV": 1.07, "magnetic_order": "ferromagnetic", "kind_of_order_is_decided_in_this_method": false}, "notes_on_the_results": {"notes": ["The valence top is in the minority spin, and the conduction bottom in the other.", "The gap with spin–orbit coupling is HSE06's, less the 0.02 eV that the coupling takes from the gap in r²SCAN+U+rVV10 on this structure.", "The remaining notes are on the crystal's structure and ground state.", "The crystal's relaxation moved far from the starting structure.", "The magnetic order is undecided, since the lowest states are too close to rank with confidence.", "The gap depends on the order: in r²SCAN+U+rVV10 and on the same k-points, another state, with opposed spins and no net moment, has a gap that is 0.12 eV wider."]}, "run_times": {"this_property": ["HSE06 single point with band energies (12 atoms, 18 k-points, bands at 9 k-points, spin-polarised): 34 s on 16 vCPUs (AMD EPYC)."]}}